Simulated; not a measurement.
{"formula": "Y4Ni2SnGe4", "space_group": "C2/m", "property": "electric field gradients and quadrupole couplings", "method": {"name": "r²SCAN", "program": "our DFT code", "known_error": "In our tests on 74 crystals, 83 quadrupole couplings of various elements lay typically 10% from the measured ones, and within 25% four times in five, though small ones can be far off."}, "notes": ["The gradients are for atoms at rest. Vzz is the tensor's principal value of largest size. A coupling is the size of eQVzz/h, for the isotope's tabulated quadrupole moment Q (Stone, IAEA, INDC(NDS)-0833, 2021). A site's number counts its element's sites in the structure's order.", "Spin–orbit coupling is left out, which can move the gradients at and beside Sn. In our tests it moved some heavy elements' by next to nothing, and Bi's in Bi₂Se₃ by over half.", "The gradient at Ni is less sure than the known error says. In our repeats of gradients over 0.3 × 10²¹ V/m² that passed our other checks, our DFT code's and VASP's sizes differed by over a quarter at 17 of 48 sites of Ni and 12 of 44 of Ir, against 4% of all others."], "caution": "Some of these results are doubtful; see the notes after them.", "values": {"sites": {"Y1": {"Vzz_1e21_V_per_m2": -6.07, "asymmetry": 0.74}, "Y2": {"Vzz_1e21_V_per_m2": 3.97, "asymmetry": 0.51}, "Ni": {"Vzz_1e21_V_per_m2": -2.08, "asymmetry": 0.67, "isotope": "61Ni", "quadrupole_coupling_size_MHz": 8.16, "highest_NQR_line_MHz": 4.37}, "Sn": {"Vzz_1e21_V_per_m2": -19.4, "asymmetry": 0.27}, "Ge1": {"Vzz_1e21_V_per_m2": -8.23, "asymmetry": 0.75, "Vzz_axis": "along b", "isotope": "73Ge", "quadrupole_coupling_size_MHz": 39.0, "highest_NQR_line_MHz": 6.19}, "Ge2": {"Vzz_1e21_V_per_m2": 10.6, "asymmetry": 0.25, "Vzz_axis": "at 63° to its shortest bond (to Ni)", "isotope": "73Ge", "quadrupole_coupling_size_MHz": 50.2, "highest_NQR_line_MHz": 8.32}}}, "structure": {"cell": {"a": 15.47, "b": 4.246, "c": 7.054, "beta": 108.85}, "sites": [["Y", "4i", 0.3457, 0, 0.0611], ["Y", "4i", 0.4092, 0, 0.6138], ["Ni", "4i", 0.2167, 0, 0.6422], ["Sn", "2a", 0, 0, 0], ["Ge", "4i", 0.0665, 0, 0.658], ["Ge", "4i", 0.2083, 0, 0.2781]], "relaxed_in": "r²SCAN", "starting_structure": "a calculated one, made by putting other elements into a structure from the Materials Project or the Crystallography Open Database and relaxing it with the learned potential PET-OMat"}, "ground_state": {"method": "r²SCAN", "program": "our DFT code", "energy_above_hull_meV_per_atom": 0, "magnetic_order": "none"}, "repeats": [{"of": "a calculation of field gradients", "report": ["Electric field gradients at Ge, by VASP in r²SCAN, for the crystal at rest. Vzz is the tensor's principal value of largest size, in 10²¹ V/m², and η its asymmetry. C_Q is the size of eQVzz/h, for ⁷³Ge, which has spin 9/2 and Q = −196 mb. Every atom is held where it was in our DFT code's calculation of the field gradients.", "Ge1: Vzz = −7.73 along b and η = 0.72, so ⁷³Ge has C_Q = 36.6 MHz and its highest NQR line at 5.84 MHz.", "Ge2: Vzz = +9.83 at 63° to its shortest bond (to Ni) and η = 0.24, so ⁷³Ge has C_Q = 46.6 MHz and its highest NQR line at 7.73 MHz.", "Of these sites Ge2 counts, since its gradient is the largest.", "Vzz at other sites: Y1 −5.84, Y2 +3.73, Ni −1.98 (with η = 0.95, so of unsure sign), Sn −19.3.", "Spin–orbit coupling is left out, which can move the gradients at and beside Sn.", "In our tests in r²SCAN, gradients of over 10²¹ V/m² differed between the two codes by 2.5% in the median, and by 14% or more at one site in ten.", "The number of sites follows from the structure, which the repeat holds, so it isn't checked."]}], "notes_on_the_results": {"notes": ["By Löwdin's projections, Ge1's p orbital along the axis of Vzz holds 1.16 electrons, and the two across it 0.97 each on average; Ge2's p orbital along the axis of Vzz holds 0.96 electrons, and the two across it 1.15 each on average. These counts move charge from anions to cations, so they compare only between sites with like neighbours, and to about 0.03 electron. In our tests an imbalance of under 0.2 electron followed the gradient poorly.", "At Y1, Y2, Ni and Sn, a coarser mesh of k-points may change the gradient by up to a quarter, or by 0.04 × 10²¹ V/m² where it is small."]}, "run_times": {"this_property": ["Our DFT code, r²SCAN single point with electric field gradients, 2 runs (11 atoms): 16 s (432 k-points) and 37 s (972 k-points) on 16 vCPUs (AMD EPYC).", "Our DFT code, r²SCAN single point (11 atoms, 432 k-points): 23 s on 16 vCPUs (AMD EPYC).", "Together these used 20 vCPU-minutes."]}}